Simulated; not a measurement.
{"formula": "K2USb2S6", "space_group": "C2/m", "property": "magnetic ground state among collinear orders", "method": {"name": "r²SCAN+rVV10", "program": "dft", "known_error": "On compounds of Ce, Yb and the actinides in our tests, it told rightly whether a magnet has a net moment or is an antiferromagnet in 29 of 41, and gave moments to 30 of 43 that have no magnetic order. Its competing phases and elements may have used any of our builds. Put on one zero, their energies agreed within 0.13 meV per atom in nine of ten, but about one magnetic run in fifty ended in another state."}, "notes": ["The moments are spins alone, and a site's is that within a sphere whose radius is about 0.4 of its atom's shortest bond.", "A label such as S1 counts that element's sites, in the structure's order.", "The values with spin–orbit coupling rest on a further run, with no atom moved and the spins started along c. All the others leave it out. A small change in an actinide's spin doesn't show that the coupling matters little.", "A partly filled 5f shell has several states in r²SCAN, and a calculation can end in one that is up to 0.1 eV per atom above the lowest, with another gap and another ranking of the magnetic orders.", "The moments on uranium are the spins alone, without the orbital moment, which opposes the spin and is usually as large or larger. The real moments on uranium, and their order, may be quite different, or they may vanish.", "r²SCAN puts the filled 5f levels of uranium too high and the empty ones too low, so the real gap may be much wider than r²SCAN's.", "With spin–orbit coupling a gap in r²SCAN+rVV10 is usually too narrow, so it needn't be nearer the real one than the gap without."], "caution": "Some of these results are doubtful; see the notes after them.", "values": {"magnetic_order": "antiferromagnetic", "kind_of_order_is_decided_in_this_method": true, "net_moment_μB_per_formula_unit": 0.0, "site_moments_μB": {"U": [1.89, -1.89], "S1": [0.04, -0.04]}, "with_spin_orbit": {"sizes_of_spin_moments_μB": {"U": 1.77}}, "without_it_on_the_same_k_points": {"sizes_of_spin_moments_μB": {"U": 1.9}}, "list_of_orders": [{"order": "the ground state's order (spins opposed in none of the U–U pairs at 6.94 Å, all at 6.97 Å and none at 7.75 Å)", "energy_meV_per_magnetic_atom": -1.5}, {"order": "spins opposed in none of the U–U pairs at 6.94 Å, all at 6.97 Å and all at 7.75 Å", "energy_meV_per_magnetic_atom": -1.4}, {"order": "spins opposed in all of the U–U pairs at 6.94 Å, half at 6.97 Å and none at 7.75 Å", "energy_meV_per_magnetic_atom": -1.3}, {"order": "spins opposed in all of the U–U pairs at 6.94 Å, half at 6.97 Å and all at 7.75 Å", "energy_meV_per_magnetic_atom": -1.3}, {"order": "parallel spins", "energy_meV_per_magnetic_atom": 0}]}, "structure": {"cell": {"a": 6.945, "b": 12.086, "c": 7.749, "beta": 107.96}, "sites": [["K", "4g", 0, 0.1691, 0], ["U", "2c", 0, 0, 0.5], ["Sb", "4h", 0, 0.3305, 0.5], ["S", "4i", 0.2527, 0, 0.2993], ["S", "8j", 0.2304, 0.1675, 0.6992]], "relaxed_in": "r²SCAN+rVV10", "starting_structure": "a calculated one from the Alexandria database"}, "ground_state": {"method": "r²SCAN+rVV10", "program": "dft", "energy_above_hull_meV_per_atom": 41}, "notes_on_the_results": {"notes": ["By their coarse meshes of k-points, the list's energies can be several meV off.", "Spins are parallel out to 6.94 Å, and opposed in all of the U–U pairs at 6.97 Å and in none at 7.75 Å. The spins form alternating (010) layers, 6.0 Å apart. With its spins parallel, the net moment is 2.00 μB per formula unit, which counts the spin outside the spheres too.", "This is the lowest state found from seven collinear starts. The list's distances and energies, per U, are from rougher runs with fewer k-points, on the structure relaxed from parallel spins. With the full k-points, and relaxed only where that promised a gain, this state lies 1.0 meV per U below parallel spins. Relaxing this order promised next to no gain, so its structure is the one to which the parallel start relaxed. The list leaves out further states, from 0.0 up."]}}